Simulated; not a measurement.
{"formula": "AgHg2BSe4", "space_group": "I-4", "property": "lattice thermal conductivity", "of": {"temperature_K": 600}, "method": {"name": "the phonons' Boltzmann equation with three-phonon, four-phonon and isotope scattering, and wave-like tunnelling between branches, on forces from r²SCAN+rVV10", "program": "The DFT code, phono3py 4.13 and FourPhonon 1.3, with our own scripts for the force constants", "known_error": "In our tests near 300 K, some in PBEsol, crystals that were too anharmonic for this method or had imaginary modes came out at 0.3 to 4 times the measured value."}, "notes": ["The crystal is taken as perfectly ordered, and any mixing of its elements on one kind of site, as in a solid solution, would usually lower the conductivity, and greatly if their masses differ widely.", "An element's sites are numbered in the order in which the structure lists them.", "Wavevectors q are in the reciprocal axes of the conventional cell.", "The values leave out spin–orbit coupling.", "The remaining notes are on the crystal's structure and ground state.", "r²SCAN+rVV10 puts Cu's and Ag's filled d levels too high, so such a compound's gap is typically 0.6 to 1.1 eV too narrow, and can close.", "With spin–orbit coupling a gap in r²SCAN+rVV10 is usually too narrow, so it needn't be nearer the real one than the gap without."], "caution": "Some of these results are doubtful; see the notes after them.", "values": {"conductivity_W_per_m_K": null}, "structure": {"cell": {"a": 5.777, "c": 11.376}, "sites": [["Ag", "2a", 0, 0, 0], ["Hg", "2b", 0, 0, 0.5], ["Hg", "2c", 0, 0.5, 0.25], ["B", "2d", 0, 0.5, 0.75], ["Se", "8g", 0.1994, 0.2916, 0.8583]], "relaxed_in": "r²SCAN+rVV10", "starting_structure": "a calculated one from the Alexandria database"}, "ground_state": {"method": "r²SCAN+rVV10", "program": "dft", "energy_above_hull_meV_per_atom": 49, "magnetic_order": "none"}, "notes_on_the_results": {"notes": ["The conductivity isn't settled, since in displacements as large as thermal motion's at 600 K the cubic forces are 32.3% of the harmonic ones, and we trust force constants of the lattice at rest only up to 30%. The fitted force constants give no imaginary phonon.", "Its phonons' widths are on average 42.1% of their frequencies, counting none as over 100%, where we trust this perturbation theory only up to 8%. Without four-phonon scattering, whose calculated rates are unsure once they are so high, the mean width would be 25.7%. The solution itself came to 0.36 W/(m K), as a mean over directions. That and the figures below may be far off, and count as no values. In our tests, crystals that were too anharmonic mostly came out at 0.4 to 0.9 times their measured conductivities, but CuI at 4 times. The force constants were fitted to the forces in 178 randomly displaced supercells, without the long-range forces of Born charges, for which the crystal's gap in r²SCAN+rVV10 is too narrow.", "By direction, the solution came to 0.37 W/(m K) in the plane of a and b, and 0.35 along c.", "The heat capacity is 1.71 MJ/(m³ K). In displacements as large as classical thermal motion's, the cubic forces are 32% of the harmonic ones. The strongest bonds set that figure, which says little of a loosely held atom. Over all the modes, most of which carry little heat, the phonons' widths are on average 42.1% of their frequencies, and would be 25.7% without four-phonon scattering. Four-phonon collisions make 41% of the scattering of those that carry the heat.", "Half of the heat is carried by phonons below 56 cm⁻¹, and nine tenths below 183, in a spectrum that reaches 553 and whose widest gap runs from 236 to 508. Half is carried by free paths of over 0.23 nm, in modes that hold 6.1% of the heat capacity. Half is carried by phonons that are faster than 0.97 km/s, and half by those that live longer than 0.27 ps. These medians follow whichever modes still carry the heat, so more scattering can raise them.", "By frequency, in steps of 20 cm⁻¹ from zero, the shares of the heat are 14, 21, 18, 15, 6, 7, 4, 1, 3 and 5%, with 5% above 200. By branch, counted from the lowest at each wavevector, the first 6 carry 5, 4, 6, 6, 14 and 10%, and the other 18 together 55%.", "These are the 8 modes with the largest shares of the heat on this mesh of 1,210 wavevectors, each with its number of equivalent wavevectors, its frequency, speed and lifetime, and their joint share: branch 5 at q = (1/11, 0, 0), ×4, 18 cm⁻¹, 3.2 km/s, 0.64 ps, 2.6%; branch 5 at q = (1/11, 0, 1/5), ×8, 26 cm⁻¹, 2.8 km/s, 0.42 ps, 2.4%; branch 5 at q = (1/11, 1/11, 0), ×4, 26 cm⁻¹, 3.2 km/s, 0.63 ps, 2.2%; branch 5 at q = (1/11, 1/11, 1/5), ×8, 31 cm⁻¹, 2.5 km/s, 0.48 ps, 1.9%; branch 9 at q = (1/11, 1/11, 3/5), ×8, 72 cm⁻¹, 1.9 km/s, 0.35 ps, 0.7%; branch 5 at q = (2/11, 0, 0), ×4, 33 cm⁻¹, 2.5 km/s, 0.38 ps, 0.7%; branch 9 at q = (1/11, 0, 3/5), ×8, 70 cm⁻¹, 2.1 km/s, 0.29 ps, 0.6%; branch 5 at q = (0, 0, 1/5), ×2, 18 cm⁻¹, 2.9 km/s, 0.29 ps, 0.6%. The modes nearest Γ also stand for the longer waves that the mesh misses, so their shares, and those of the lowest frequencies, depend on the mesh. The four-phonon rates are sampled at random, so the lifetime and share of a mode that is scattered mostly that way can be far off.", "It would be 12% higher without four-phonon scattering, the same with one isotope of each element, and 1% lower by relaxation times, which treat every collision as resisting the flow. Tunnelling between modes gives 90% of it, or 0.32 W/(m K), which is left out of the shares of the heat above. In grains of 100 nm, whose walls scatter every phonon, it is 0.36 W/(m K), or 100% as much. Of the heat in those grains, tunnelling aside, half is carried below 56 cm⁻¹ and nine tenths below 183, and the lowest three branches carry 15%. With the bulk crystal's tunnelling, the conductivity within such a grain is 0.37 W/(m K) along a, 0.37 along b and 0.35 along c. Tunnelling isn't calculated again for the mean values without four-phonon scattering, with one isotope of each element and in grains, but is held at 0.32 W/(m K).", "By the fitted force constants, the lowest optical mode at Γ is 5 cm⁻¹, moving the atoms mostly perpendicular to c, with 69% of its kinetic energy on Hg (42% on Hg2 and 26% on Hg1), 19% on Se and 12% on Ag; and the lowest mode of the waves that double the cell, at the zone-boundary point q = (0, 0, 1), is 10 cm⁻¹, moving the atoms mostly perpendicular to c, with 82% of its kinetic energy on Hg (49% on Hg2 and 33% on Hg1) and 17% on Se. Under 40 cm⁻¹ the fit can be off by tens of cm⁻¹, and can hide a weak instability.", "At 600 K its phonons are strongly damped. Heat then also shifts their frequencies, which is left out, and can change the value by a third or more.", "In its harmonic spectrum, by frozen waves, a mode at Γ or on the zone's boundary is too soft, beside the calculation's noise, to be sure of its frequency or that it's real."]}, "run_times": {"this_property": ["Drawing of randomly displaced supercells: 1 s on 4 vCPUs (AMD EPYC).", "r²SCAN+rVV10 single point, 182 runs: from 17 s (24 atoms, 40 k-points) to 88 s (40 atoms, 60 k-points) on 16 vCPUs (AMD EPYC), summing to 97 min.", "phono3py and FourPhonon, phonon Boltzmann transport with three-phonon scattering and randomly sampled four-phonon processes, after a fit of force constants to given forces (8 atoms, 1,210 three-phonon q-points): 2.4 min on 16 vCPUs (Intel Xeon).", "Together these used 27 vCPU-hours."]}}